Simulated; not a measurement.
{"formula": "NaLi3FeH6", "space_group": "R-3m", "property": "orbital make-up of the electronic states", "method": {"name": "r²SCAN, with Löwdin's projections of the states", "program": "our DFT code", "known_error": "In our tests on 61 crystals, our DFT code and VASP agreed within 0.05 eV on a centre and 1 point on a share nine times in ten, but another choice of orbitals often changes a share by 10 to 60% of itself, and typically moves a centre by 0.1 eV, or by 0.3 for an early metal's d and 0.7 for a metal's p."}, "notes": ["Our DFT code projects the states on free atoms' orbitals, made orthogonal by Löwdin's method, and our own script averages over energy, so counts and shares are approximate.", "A shell's centre is the mean energy of the middle 80% of its filled states, over all its element's atoms, and its marks are the means around their 10% and 90% points. Its count includes its share of the bonds, so a formally empty shell has one too.", "Energies are from the valence-band top, and states are counted down to −12 eV. A shell may have gaps between its marks, so its centre is a mean and needn't be a level. Weight in a distant band can pull a mark far out, and the centre too.", "The shares of the highest filled and the lowest empty state are means over any states that are degenerate with them. Those within 0.3 eV can differ, since a flatter band nearby can outweigh that state.", "The rest of the states lies in shells that aren't named, such as most elements' outer s, or in no orbital, as between the atoms. Most metals' empty p shells aren't projected on, so their neighbours' counts and shares take in part of that weight.", "The remaining notes are on the crystal's structure and ground state.", "The gap in r²SCAN is typically 20 to 30% too narrow, by our tests."], "structure": {"cell": {"a": 7.733, "c": 5.932}, "sites": [["Na", "3a", 0, 0, 0], ["Li", "9e", 0.5, 0, 0], ["Fe", "3b", 0, 0, 0.5], ["H", "18h", 0.0997, 0.9003, 0.6517]], "relaxed_in": "r²SCAN", "starting_structure": "a calculated one, made by putting other elements into a structure from the Materials Project or the Crystallography Open Database and relaxing it with the learned potential PET-OMat"}, "values": {"filled_shells": {"Fe 3d": {"electrons_per_atom": 7.3, "centre_eV": -0.71, "lower_mark_eV": -3.4, "upper_mark_eV": -0.1}, "H 1s": {"electrons_per_atom": 1.4, "centre_eV": -3.64, "lower_mark_eV": -6.0, "upper_mark_eV": -2.9}}, "shares_within_0.3_eV_of_the_valence_band_top_percent": {"Fe 3d": 94, "the rest": 6}, "shares_within_0.3_eV_of_the_conduction_band_bottom_percent": {"Fe 3d": 55, "H 1s": 19, "the rest": 26}, "shares_of_the_highest_filled_state_percent": {"Fe 3d": 97, "the rest": 3}, "shares_of_the_lowest_empty_state_percent": {"Fe 3d": 61, "H 1s": 21, "the rest": 19}}, "ground_state": {"method": "r²SCAN", "program": "our DFT code", "energy_above_hull_meV_per_atom": 0, "magnetic_order": "none"}, "run_times": {"this_property": ["Our DFT code, r²SCAN single point with density of states (11 atoms, 6×6×6 k-mesh, 13×13×13 k-mesh for the density of states): 4 s on 16 vCPUs (AMD EPYC)."]}}